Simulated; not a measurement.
{"material": "amorphous ZrO₂", "defect": "interstitial Al", "method": "These results are calculated by density functional theory, in the hybrid HSE06 unless a key names another functional. The film is modelled by 6 periodic cells, with no surface, which were chosen from 12 for a low energy and a wide gap. First the learned potential PET-MAD-S 1.6 quenched them from the melt at about 70 K/ps, with springs to keep hot anions from pairing. r²SCAN then aged each by keeping whichever of over 100 local disturbances lowered it, and r²SCAN+rVV10 relaxed it to zero stress. Plain r²SCAN then relaxed its atoms once more. Each site is a random hollow of a cell. The film only relaxes about the defect, and isn't melted or annealed with it, so an impurity that was there during growth may be bonded otherwise. The search can move the defect by a bond or more, and to another place at each charge. Our plane-wave PAW DFT code relaxed each charge at fixed volume and spin, first in r²SCAN (500 eV) from distorted starts and from the neighbouring charges' structures, and then in HSE06 (450 eV) from the best of those, at Γ. Spin–orbit coupling and zero-point motion are left out. Charged cells have Kumagai and Oba's correction, and vertical levels that of Gake et al., both in our own code, with the film's dielectric constants from perturbation theory in r²SCAN, at Γ in one to three of its cells.", "known_error": "In our tests, mostly on vacancies, H and main-group guests in oxides and nitrides, a site's thermodynamic level in HSE06 moved by 0.05 eV in VASP at the same structures (root mean square), by 0.2 in a cell four times as large, and by 0.2 with 60% more starts, which moved a mean of six sites by 0.1. Most hardly moved, and a few by 1 eV or more. Those starts moved HSE06's vertical levels by 0.4 eV, and formation energies in both HSE06 and r²SCAN by 0.2, apart from two sites in Si₃N₄. Where we compared them, HSE06's gaps of such cells lay from about 1.5 eV under measured ones (SiO₂ and AlN) to about 1 over (Nb₂O₅), so whether a level near an edge is in a real film's gap isn't settled.", "check_against_measurements": "In HSE06, eleven vertical levels in amorphous oxides were 0.9 eV from measured absorption, photoemission and detrapping energies (root mean square), which misses our bar of 0.6, though an absorption also has the attraction that these leave out. The error in a change was 1.2 eV, against 2.1 for predicting none. HSE06's thermodynamic levels in two silicate glasses failed against redox potentials in melts: under 80% of pairs were in order, and changes were worse than predicting none. A melt compensates each charge and these cells don't, and the errors follow the defect's charge, by about 1 eV for each unit.", "definitions": "A level is the Fermi level at which two relaxed charges are equal in energy, whatever barrier lies between them. A vertical level keeps the atoms of its first charge, and has no attraction between electron and hole. Each method's edges are its own highest filled and lowest empty levels of the same cell with nothing added. They can be tail states, and they and the film's own traps can lie on the miscoordinated atoms that a fast quench leaves. U is the level at which a charge gains an electron less that at which it loses one. It is given only at sites where every carrier is on or beside the defect, and the spin on the Al changes in both steps with no bond between anions made or broken, so its mean needn't be the difference of the mean levels. A carrier counts as spread if under about half of it lies in a sphere of 15 atoms' volume. So small a cell can't hold a shallow, hydrogen-like state. A state with no unpaired electron is spin-restricted. Each method has its own state of each charge, which is the lowest that it found, except that one with a spread carrier has to be 0.7 eV lower to count, and one with a carrier trapped elsewhere 0.5 eV. Charges that weren't tried can be lower, as the film itself can trap further carriers. A bond is any contact within 0.45 Å of the covalent radii's sum that no third atom bridges at over 80°. Formation energies have the Fermi level at the method's own valence edge, and exchange atoms with fcc Al. They leave out what the glass itself gained, where undoing the defect shows a gain. If the Al held all the change, its formal valence would be the charge. An atom's spin or share is that in its Voronoi cell.", "charges_tried": ["+3", "+2", "+1"], "site": "1 of 6", "place_angstrom": [1.49, 6.99, 9.72], "the_host_cells_atoms_by_number_of_bonds_in_r2scan": {"O": {"2": 1, "3": 48, "4": 23}, "Zr": {"5": 1, "6": 12, "7": 23}}, "structure_before_relaxing_made_from_the_r2scan_host": {"lattice_angstrom": [[10.781, -0.243, 0.271], [-0.239, 11.402, 0.036], [0.272, 0.034, 10.858]], "positions_angstrom": {"O1": [11.08, 0.84, 10.55], "O2": [0.97, 1.37, 7.25], "O3": [10.12, 6.13, 8.56], "O4": [5.57, 4.63, 1.1], "O5": [1.54, 9.35, 1.35], "O6": [9.0, 8.12, 9.72], "O7": [5.75, 11.24, 7.45], "O8": [2.54, 5.81, 5.42], "O9": [9.94, 6.13, 0.72], "O10": [10.01, 3.56, 1.99], "O11": [0.52, 10.02, 9.43], "O12": [8.1, 4.27, 5.64], "O13": [11.04, 8.69, 3.85], "O14": [5.45, 4.95, 3.89], "O15": [10.36, 9.97, 7.36], "O16": [4.99, 7.62, 0.93], "O17": [-0.52, 7.84, 6.15], "O18": [5.62, 1.86, 1.36], "O19": [8.41, 4.07, 10.84], "O20": [6.07, 11.73, 3.92], "O21": [2.15, 5.17, 8.2], "O22": [10.06, 2.67, 4.63], "O23": [7.68, 6.67, 6.72], "O24": [0.89, 3.88, 10.21], "O25": [4.41, 1.62, 6.08], "O26": [2.54, 5.73, 0.32], "O27": [3.29, 10.88, 4.7], "O28": [9.12, -0.2, 4.6], "O29": [1.23, 0.35, 2.14], "O30": [2.76, -0.11, 10.47], "O31": [3.28, 3.02, 0.6], "O32": [5.83, 7.79, 3.59], "O33": [5.27, 1.02, 9.83], "O34": [-0.43, 5.56, 4.37], "O35": [0.93, 6.89, 2.11], "O36": [8.14, 5.87, 2.97], "O37": [4.39, 6.22, 8.71], "O38": [1.71, 8.08, 8.19], "O39": [9.53, 9.22, 1.45], "O40": [6.79, 6.54, 9.44], "O41": [3.18, 8.34, 5.77], "O42": [7.19, 1.91, 5.92], "O43": [7.02, 2.24, 8.62], "O44": [8.09, 4.61, 8.17], "O45": [1.83, 4.36, 2.76], "O46": [7.95, 9.43, 6.35], "O47": [5.34, 3.95, 9.29], "O48": [3.11, 2.7, 8.68], "O49": [8.62, 0.52, 7.54], "O50": [9.14, 12.41, 2.06], "O51": [3.34, 8.42, 10.37], "O52": [5.46, 3.86, 6.73], "O53": [7.6, 7.27, 0.99], "O54": [1.35, 13.51, 4.16], "O55": [4.26, 8.84, 8.1], "O56": [7.71, 1.47, 0.09], "O57": [8.6, 8.17, 4.15], "O58": [2.2, 3.26, 6.22], "O59": [4.01, -0.4, 2.04], "O60": [6.9, -1.09, 1.78], "O61": [2.76, 11.06, 7.49], "O62": [4.19, 2.66, 3.62], "O63": [8.66, 10.75, 9.94], "O64": [9.89, 2.33, 8.91], "O65": [3.8, 6.16, 2.57], "O66": [6.35, 9.64, 9.93], "O67": [5.17, 6.74, 6.21], "O68": [7.3, 2.79, 3.3], "O69": [0.91, -0.24, 4.74], "O70": [3.38, 8.62, 3.16], "O71": [10.54, 3.9, 6.92], "O72": [5.75, 9.67, 5.21], "Zr73": [6.19, 6.28, 2.16], "Zr74": [4.95, 2.17, 7.93], "Zr75": [7.76, 9.18, 0.33], "Zr76": [7.16, 0.15, 9.12], "Zr77": [3.02, 6.83, 7.28], "Zr78": [8.75, 6.02, 10.06], "Zr79": [9.77, 7.43, 2.54], "Zr80": [0.27, 10.77, 0.55], "Zr81": [10.62, 0.96, 3.77], "Zr82": [2.57, 9.82, 9.11], "Zr83": [2.13, -1.22, 3.24], "Zr84": [5.73, 3.05, 4.8], "Zr85": [5.13, 9.99, 3.16], "Zr86": [10.4, 0.12, 8.64], "Zr87": [6.22, 5.5, 7.68], "Zr88": [3.86, 4.08, 2.33], "Zr89": [1.07, 3.33, 8.03], "Zr90": [9.64, 2.4, 0.26], "Zr91": [5.27, 7.92, 9.79], "Zr92": [7.38, -0.11, 5.74], "Zr93": [3.96, 6.89, 4.46], "Zr94": [7.01, 7.96, 5.35], "Zr95": [8.51, 2.8, 7.26], "Zr96": [2.76, 7.63, 1.37], "Zr97": [10.51, 8.19, 8.39], "Zr98": [3.4, 4.5, 9.7], "Zr99": [1.14, 4.1, 4.72], "Zr100": [0.68, 5.1, 1.08], "Zr101": [4.07, 1.07, 11.47], "Zr102": [4.12, 10.05, 6.43], "Zr103": [8.82, 4.11, 3.72], "Zr104": [6.63, 3.13, 10.69], "Zr105": [2.4, 1.22, 5.74], "Zr106": [7.3, 1.0, 2.21], "Zr107": [9.49, 5.68, 6.56], "Zr108": [9.9, 9.42, 5.4], "Al109": [1.49, 6.99, 9.72]}}, "gap_in_hse06_ev": 5.28, "gap_in_r2scan_ev": 4.11, "levels": [{"charges": "+3/+2", "above_valence_edge_in_hse06_ev": 4.27, "below_conduction_edge_in_hse06_ev": 1.01, "above_valence_edge_in_r2scan_ev": 3.33, "notes_on_hse06": ["Here a carrier lies mainly on the film's atoms beyond the defect's first neighbours at charge +2, in a trap that the film has anyway or that the defect made."]}, {"charges": "+2/+1", "above_valence_edge_in_hse06_ev": 4.08, "below_conduction_edge_in_hse06_ev": 1.2, "above_valence_edge_in_r2scan_ev": 3.3, "notes_on_hse06": ["Here a carrier lies mainly on the film's atoms beyond the defect's first neighbours at charge +2 and +1, in a trap that the film has anyway or that the defect made."]}, {"charges": "+3/+1", "above_valence_edge_in_hse06_ev": 4.17, "below_conduction_edge_in_hse06_ev": 1.11, "above_valence_edge_in_r2scan_ev": 3.31, "notes_on_hse06": ["Here a carrier lies mainly on the film's atoms beyond the defect's first neighbours at charge +1, in a trap that the film has anyway or that the defect made."]}], "states_in_hse06": [{"charge": "+3", "unpaired_electrons": 0, "lowest_of_the_charges_tried_at_fermi_levels": "below 4.17 eV", "formation_energy_in_r2scan_ev": -9.28, "correction_included_in_hse06_ev": 1.03, "bonds_of_the_added_Al": "O at 1.77, O at 1.80, O at 1.88, O at 1.90, O at 2.00 Å", "other_minima": [{"uncorrected_energy_over_this_in_hse06_ev": 0.17, "unpaired_electrons": 0}], "unpaired_electrons_tried_in_either_method": [0], "starts": {"HSE06": 2, "r²SCAN": 8}, "largest_force_ev_per_angstrom": 0.013, "relaxed_positions_of_atoms_that_moved_over_0.15_angstrom": {"O3": [10.32, 6.1, 8.51], "O5": [1.4, 9.33, 1.31], "O6": [8.94, 8.05, 9.59], "O9": [10.37, 5.97, 0.09], "O16": [5.75, 7.85, 0.78], "O26": [2.19, 5.95, -0.08], "O35": [0.71, 6.79, 2.04], "O38": [1.65, 7.81, 8.55], "O51": [3.55, 8.5, 10.58], "O53": [8.07, 7.08, 1.02], "O65": [3.79, 6.26, 2.32], "O66": [6.36, 9.61, 9.72], "Zr73": [6.37, 6.34, 2.1], "Zr75": [7.61, 9.03, 0.3], "Zr77": [3.14, 6.86, 7.17], "Zr79": [9.67, 7.54, 2.61], "Zr80": [0.12, 10.77, 0.56], "Zr88": [4.02, 4.11, 2.36], "Zr93": [3.99, 6.87, 4.31], "Zr96": [2.49, 7.65, 1.38], "Zr100": [0.76, 4.93, 1.16], "Al109": [1.06, 6.23, 9.37]}}, {"charge": "+2", "unpaired_electrons": 1, "carriers": "some trapped elsewhere in the film", "formation_energy_in_r2scan_ev": -5.95, "correction_included_in_hse06_ev": 0.62, "bonds_of_the_added_Al": "O at 1.79, O at 1.81, O at 1.91, O at 1.92, O at 2.00 Å", "atoms_with_most_spin": [{"atom": "Zr100", "spin": 0.3, "from_the_added_atom_angstrom": 2.9, "bonds": "O at 2.01, O at 2.06, O at 2.12, O at 2.16, O at 2.21, O at 2.29 Å"}, {"atom": "Zr79", "spin": 0.28, "from_the_added_atom_angstrom": 4.5, "bonds": "O at 2.06, O at 2.09, O at 2.16, O at 2.27, O at 2.33, O at 2.33 Å"}], "other_minima": [{"uncorrected_energy_over_this_in_hse06_ev": 0.24, "unpaired_electrons": 1}], "unpaired_electrons_tried_in_either_method": [1], "starts": {"HSE06": 2, "r²SCAN": 15}, "largest_force_ev_per_angstrom": 0.051, "relaxed_positions_of_atoms_that_moved_over_0.15_angstrom": {"O3": [10.3, 6.07, 8.55], "O6": [8.92, 8.05, 9.59], "O9": [10.36, 6.11, 0.14], "O14": [5.28, 5.02, 3.87], "O16": [5.73, 7.87, 0.78], "O26": [2.18, 5.94, -0.05], "O36": [7.99, 5.91, 3.21], "O38": [1.65, 7.79, 8.56], "O51": [3.57, 8.53, 10.54], "O53": [8.02, 7.01, 1.03], "O65": [3.85, 6.28, 2.31], "O66": [6.39, 9.61, 9.71], "Zr75": [7.63, 9.01, 0.32], "Zr80": [0.09, 10.76, 0.59], "Zr96": [2.56, 7.67, 1.37], "Zr100": [0.62, 5.07, 1.25], "Al109": [1.05, 6.17, 9.41]}}, {"charge": "+1", "unpaired_electrons": 0, "carriers": "some trapped elsewhere in the film", "lowest_of_the_charges_tried_at_fermi_levels": "above 4.17 eV", "formation_energy_in_r2scan_ev": -2.65, "correction_included_in_hse06_ev": 0.3, "bonds_of_the_added_Al": "O at 1.78, O at 1.81, O at 1.92, O at 1.92, O at 1.99, O at 2.28 Å", "trapped_pairs": [{"what": "a pair of electrons", "mainly_on": [{"atom": "Zr100", "share": 0.26, "from_the_added_atom_angstrom": 2.9, "bonds": "O at 2.04, O at 2.08, O at 2.16, O at 2.17, O at 2.24, O at 2.32 Å"}, {"atom": "Zr79", "share": 0.21, "from_the_added_atom_angstrom": 4.5, "bonds": "O at 2.07, O at 2.11, O at 2.24, O at 2.27, O at 2.32, O at 2.36, O at 2.85 Å"}, {"atom": "Zr103", "share": 0.17, "from_the_added_atom_angstrom": 5.6, "bonds": "O at 2.05, O at 2.11, O at 2.11, O at 2.14, O at 2.15, O at 2.22 Å"}]}], "other_minima": [{"uncorrected_energy_over_this_in_hse06_ev": 0.39, "unpaired_electrons": 2}], "unpaired_electrons_tried_in_either_method": [0, 2], "starts": {"HSE06": 2, "r²SCAN": 20}, "largest_force_ev_per_angstrom": 0.014, "relaxed_positions_of_atoms_that_moved_over_0.15_angstrom": {"O3": [10.28, 6.05, 8.56], "O5": [1.42, 9.41, 1.21], "O6": [8.91, 8.04, 9.61], "O9": [10.36, 6.09, 0.14], "O10": [10.14, 3.25, 1.99], "O14": [5.36, 5.16, 3.86], "O16": [5.75, 7.85, 0.78], "O24": [0.8, 3.96, 10.1], "O25": [4.15, 1.13, 6.48], "O26": [2.17, 5.93, -0.04], "O30": [2.94, -0.03, 10.35], "O33": [5.37, 1.18, 9.89], "O36": [7.94, 5.91, 3.28], "O38": [1.62, 7.75, 8.58], "O39": [9.35, 9.12, 1.47], "O45": [1.97, 4.44, 2.85], "O50": [9.15, 12.16, 2.0], "O51": [3.59, 8.46, 10.55], "O53": [8.02, 6.94, 1.04], "O61": [2.39, 10.61, 7.51], "O62": [4.45, 2.79, 3.83], "O65": [3.85, 6.27, 2.31], "O66": [6.4, 9.63, 9.75], "O68": [7.46, 2.82, 3.23], "Zr75": [7.61, 8.97, 0.36], "Zr77": [3.14, 6.91, 7.2], "Zr79": [9.66, 7.25, 2.65], "Zr80": [-0.06, 10.74, 0.64], "Zr82": [2.51, 9.74, 9.3], "Zr84": [6.1, 3.32, 4.76], "Zr88": [3.99, 4.1, 2.45], "Zr96": [2.53, 7.64, 1.37], "Zr100": [0.6, 5.04, 1.28], "Zr102": [4.05, 10.21, 6.52], "Zr103": [9.03, 4.19, 3.58], "Al109": [1.04, 6.12, 9.42]}}]}